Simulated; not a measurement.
{"formula": "NbVO4", "space_group": "P2_1/c", "property": "orbital make-up of the electronic states", "method": {"name": "r²SCAN+U (U = 1 eV on V), with Löwdin's projections of the states", "program": "our DFT code", "known_error": "In our tests on eleven compounds of Cr to Ni, VASP's U, which acts on other orbitals than our DFT code's, gave the d states 1 to 9 points more of the valence edge, in one made the lowest empty state another band's, and moved the d states' centre up by up to 0.4 eV and the anion's p down by up to 0.6 in the five where those were compared, while another choice of orbitals often changes a share by 10 to 60% of itself."}, "notes": ["Our DFT code projects the states on free atoms' orbitals, made orthogonal by Löwdin's method, and our own script averages over energy, so counts and shares are approximate.", "A shell's centre is the mean energy of the middle 80% of its filled states, over all its element's atoms, and its marks are the means around their 10% and 90% points. Its count includes its share of the bonds, so a formally empty shell has one too.", "What a shell has below the lowest energy that is counted, as in the 2s bands of N, O and F, is left out, so its count can be short.", "Energies are from the valence-band top, and states are counted down to −12 eV. A shell may have gaps between its marks, so its centre is a mean and needn't be a level. Weight in a distant band can pull a mark far out, and the centre too.", "The U lowers the filled states of the shell that it acts on and raises the empty ones, so these figures depend on its size.", "The shares of the highest filled and the lowest empty state are means over any states that are degenerate with them. Those within 0.3 eV can differ, since a flatter band nearby can outweigh that state.", "The rest of the states lies in shells that aren't named, such as most elements' outer s, or in no orbital, as between the atoms. Most metals' empty p shells aren't projected on, so their neighbours' counts and shares take in part of that weight.", "The remaining notes are on the crystal's structure and ground state.", "In our tests on oxides, the gap in r²SCAN with a U missed measured ones by 0.5 eV on average, and was about as often too wide as too narrow.", "r²SCAN+U can choose the wrong magnetic order, or give one to a crystal that really has none.", "With a U, an order of the d orbitals can distort a crystal far more than it really does."], "caution": "The crystal's structure or ground state is in some doubt; see the notes after the results.", "values": {"filled_shells": {"Nb 4d": {"electrons_per_atom": 2.5, "centre_eV": -5.37, "lower_mark_eV": -6.7, "upper_mark_eV": -2.6}, "V 3d": {"electrons_per_atom": 3.1, "centre_eV": -2.35, "lower_mark_eV": -6.0, "upper_mark_eV": -0.1}, "O 2p": {"electrons_per_atom": 4.9, "centre_eV": -4.17, "lower_mark_eV": -6.4, "upper_mark_eV": -2.3}}, "shares_within_0.3_eV_of_the_valence_band_top_percent": {"V 3d": 73, "O 2p": 20, "Nb 4d": 5, "the rest": 2}, "shares_within_0.3_eV_of_the_conduction_band_bottom_percent": {"V 3d": 64, "Nb 4d": 25, "O 2p": 9, "the rest": 2}, "shares_of_the_highest_filled_state_percent": {"V 3d": 70, "O 2p": 24, "Nb 4d": 4, "the rest": 2}, "shares_of_the_lowest_empty_state_percent": {"V 3d": 57, "Nb 4d": 32, "O 2p": 9, "the rest": 2}}, "structure": {"cell": {"a": 4.9, "b": 4.533, "c": 11.703, "beta": 90.09}, "sites": [["Nb", "4e", 0.2459, 0.0044, 0.3275], ["V", "4e", 0.2524, 0.0005, 0.0654], ["O", "4e", 0.0723, 0.7428, 0.691], ["O", "4e", 0.0869, 0.735, 0.4375], ["O", "4e", 0.4183, 0.2476, 0.4377], ["O", "4e", 0.4249, 0.2166, 0.192]], "relaxed_in": "r²SCAN+U (U = 1 eV on V)", "starting_structure": "a calculated one from the Materials Project"}, "ground_state": {"method": "r²SCAN+U", "program": "our DFT code", "energy_above_hull_meV_per_atom": 19, "magnetic_order": "antiferromagnetic"}, "notes_on_the_results": {"notes": ["The remaining notes are on the crystal's structure and ground state.", "The crystal's relaxation began in space group Pbcn with 24 atoms in the primitive cell, and didn't keep that symmetry.", "The crystal lies 19 meV per atom above another structure of this formula, one from OQMD in space group C2/m.", "Against the structure on which the magnetic orders were first compared, the lowest one's relaxation shifts atoms by up to 0.06 Å.", "The electrons with a U may settle in several states, and this is the lowest that a search found in this cell."]}, "run_times": {"this_property": ["Our DFT code, r²SCAN+U single point with density of states (48 atoms, 48 k-points, 405-point k-mesh for the density of states, spin-polarised): 5.3 min on 16 vCPUs (AMD EPYC)."]}}